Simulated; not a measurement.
{"formula": "BaInBi2", "space_group": "P4/nmm", "property": "orbital make-up of the electronic states", "method": {"name": "r²SCAN+rVV10, with Löwdin's projections of the states", "program": "our DFT code", "known_error": "In our tests on 61 crystals, our DFT code and VASP agreed within 0.05 eV on a centre and 1 point on a share nine times in ten, but another choice of orbitals often changes a share by 10 to 60% of itself, and typically moves a centre by 0.1 eV, or by 0.3 for an early metal's d and 0.7 for a metal's p."}, "notes": ["Our DFT code projects the states on free atoms' orbitals, made orthogonal by Löwdin's method, and our own script averages over energy, so counts and shares are approximate.", "A shell's centre is the mean energy of the middle 80% of its filled states, over all its element's atoms, and its marks are the means around their 10% and 90% points. Its count includes its share of the bonds, so a formally empty shell has one too.", "Energies are from the Fermi level, and states are counted down to −17 eV. A shell may have gaps between its marks, so its centre is a mean and needn't be a level. Weight in a distant band can pull a mark far out, and the centre too.", "Densities of states are of both spins, and are converged to about 5%, except beside narrow peaks and in dips. Those at the Fermi level are averaged over about 0.1 eV, so beside a steep edge they take in its tail.", "The rest of the states lies in shells that aren't named, such as most elements' outer s, or in no orbital, as between the atoms. Most metals' empty p shells aren't projected on, so their neighbours' counts and shares take in part of that weight.", "The empty d shell of Ba is projected on for the shares, and not for the counts.", "The d shell of Ba is wide enough to take in part of the neighbours' states, so its weight at the Fermi level can be too high.", "These states are calculated without spin–orbit coupling, which would split Ba 5p, Bi 6p and In 5p."], "caution": "The crystal's structure or ground state is in some doubt; see the notes after the results.", "values": {"filled_shells": {"Ba 5p": {"electrons_per_atom": 6.0, "centre_eV": -14.18, "lower_mark_eV": -14.3, "upper_mark_eV": -13.7}, "In 5s": {"electrons_per_atom": 1.4, "centre_eV": -5.37, "lower_mark_eV": -8.5, "upper_mark_eV": -1.0}, "In 5p": {"electrons_per_atom": 1.9, "centre_eV": null, "lower_mark_eV": null, "upper_mark_eV": -1.1}, "Bi 6s": {"electrons_per_atom": 1.8, "centre_eV": -10.8, "lower_mark_eV": -12.1, "upper_mark_eV": -7.4}, "Bi 6p": {"electrons_per_atom": 3.7, "centre_eV": -2.28, "lower_mark_eV": -5.4, "upper_mark_eV": -0.8}}, "states_at_the_fermi_level_per_eV_per_atom": 0.37, "mean_states_per_eV_per_atom_in_ranges_from_the_fermi_level": {"−1.5 to 0 eV": 0.55, "−0.3 to 0 eV": 0.37, "0 to 0.3 eV": 0.45, "0 to 1.5 eV": 0.6}, "shares_at_the_fermi_level_percent": {"Bi 6p": 47, "Ba 5d": 17, "In 5p": 14, "In 5s": 13, "Bi 6s": 4, "the rest": 5}, "states_at_the_fermi_level_per_eV_per_atom_of_its_element": {"Ba 5d": 0.25, "In 5s": 0.19, "In 5p": 0.2, "Bi 6s": 0.032, "Bi 6p": 0.34}}, "structure": {"origin_choice": 2, "cell": {"a": 5, "c": 11.137}, "sites": [["Ba", "2c", 0.25, 0.25, 0.2682], ["In", "2a", 0.75, 0.25, 0], ["Bi", "2b", 0.75, 0.25, 0.5], ["Bi", "2c", 0.25, 0.25, 0.8386]], "relaxed_in": "r²SCAN+rVV10", "starting_structure": "a calculated one from the Alexandria database"}, "ground_state": {"method": "r²SCAN+rVV10", "program": "our DFT code", "energy_above_hull_meV_per_atom": 75, "magnetic_order": "none"}, "notes_on_the_results": {"notes": ["Part of In 5p lies far down, among the s bands, which pull its lower mark down to −11.9 eV, and can pull its centre too, which comes out at −4.30 eV, so neither is given as a value.", "Within 1.5 eV of the Fermi level the density of states, per eV and atom and averaged over about 0.1 eV, is highest (0.97) at +1.35 eV. Within 1.5 eV of the Fermi level it is lowest (0.18) at −0.45 eV.", "The remaining notes are on the crystal's structure and ground state.", "Another structure of this formula, one from Alexandria in space group C2/c, lies 33 meV per atom below the crystal."]}, "run_times": {"this_property": ["Our DFT code, r²SCAN+rVV10 single point with density of states, 2 runs (8 atoms, 196 k-points, 1,014-point k-mesh for the density of states): 30 s each on 16 vCPUs (Intel Xeon).", "Of these, the runs added for the analysis of the shells (methods run: r²SCAN+rVV10) used 8.0 vCPU-minutes.", "Of these, the runs added for the analysis of the Fermi level (methods run: r²SCAN+rVV10) used 8.0 vCPU-minutes.", "A calculation may also rest on runs that weren't added for it."]}}